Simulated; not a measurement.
{"formula": "SrAgSn2", "space_group": "Cmcm", "property": "Mössbauer parameters", "of": {"nucleus": "119Sn"}, "method": {"name": "r²SCAN", "program": "dft", "known_error": "In our tests its isomer shifts missed 27 measured ones by 0.12 mm/s on average, and its splittings were typically a quarter off, and too large for tin(II)."}, "notes": ["The parameters are for atoms at rest. Velocities are for the γ ray of 23.87 keV. The splitting has the sign of eQVzz, for the excited level's tabulated quadrupole moment Q of −132 mb (Stone, IAEA, INDC(NDS)-0833, 2021). A site's number counts its element's sites in the structure's order.", "The isomer shift is against CaSnO₃ or SnO₂, from the density at the nucleus by a straight line that is fitted to the measured shifts of 27 sites. How well it ranks similar crystals hasn't been tested.", "Spin–orbit coupling is left out, which can move the gradients at and beside Sn. In our tests it moved some heavy elements' by next to nothing, and Bi's in Bi₂Se₃ by over half."], "structure": {"cell": {"a": 4.721, "b": 20.673, "c": 4.575}, "sites": [["Sr", "4c", 0, 0.1048, 0.25], ["Ag", "4c", 0, 0.3303, 0.25], ["Sn", "4c", 0, 0.4605, 0.25], ["Sn", "4c", 0, 0.7515, 0.25]], "relaxed_in": "r²SCAN", "starting_structure": "a guess, made by putting other elements into another crystal's structure, and relaxing or resizing it with learned potentials"}, "values": {"sites": {"Sn1": {"isomer_shift_mm_per_s": 1.89, "quadrupole_splitting_mm_per_s": -0.76, "Vzz_1e21_V_per_m2": 9.07, "asymmetry": 0.22, "Vzz_axis": "along c"}, "Sn2": {"isomer_shift_mm_per_s": 2.21, "quadrupole_splitting_mm_per_s": 1.4, "Vzz_1e21_V_per_m2": -16.7, "asymmetry": 0.24, "Vzz_axis": "along b"}}, "mean_isomer_shift_mm_per_s": 2.05}, "ground_state": {"method": "r²SCAN", "program": "dft", "energy_above_hull_meV_per_atom": 5, "magnetic_order": "none"}, "notes_on_the_results": {"notes": ["By Löwdin's projections, Sn1's valence shell holds 1.34 s and 2.98 p electrons, of which the p orbital along the axis of Vzz holds 0.85 electrons, and the two across it 1.06 each on average; Sn2's valence shell holds 1.53 s and 2.89 p electrons, of which the p orbital along the axis of Vzz holds 1.17 electrons, and the two across it 0.86 each on average. These counts move charge from anions to cations, so they compare only between sites with like neighbours, and to about 0.03 electron. In our tests such counts followed large changes of a gradient, but not always those of about 10%. In a few test crystals an s electron was worth about +3.6 mm/s of shift, and a p electron −0.4."]}, "run_times": {"this_property": ["r²SCAN single point with electric field gradients, 2 runs (8 atoms): 15 s (810 k-points) and 23 s (1,872 k-points) on 16 vCPUs (AMD EPYC).", "r²SCAN single point (8 atoms, 432 k-points): 21 s on 4 vCPUs (AMD EPYC).", "Together these used 12 vCPU-minutes."]}}